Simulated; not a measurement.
{"formula": "NiF3", "space_group": "R-3", "property": "surface energy and band edges", "of": {"face": "(0 0 0 1)", "termination": "half a plane of Ni, with 3 F at 1.04 Å beneath it as cut"}, "method": {"name": "r²SCAN+U (U = 2.4 eV on Ni) on a slab, with HSE06 for the band edges that are marked so", "program": "dft"}, "notes": ["The cut leaves half of one plane on each side, and a face that ends in a whole plane can have very different values.", "The cut breaks 15.2 Ni–F (1.79 Å) bonds per nm², for the two new faces together.", "With a U, the d or f electrons at a face may have several states, and no other was sought.", "The slab is bare and stoichiometric. A learned potential (PET-OMat) chose its cut and starting positions, from which r²SCAN+U relaxed it, with its middle held.", "The remaining notes are on the crystal's structure and ground state.", "In our tests on five chlorides and bromides, the gap in r²SCAN with a U was up to 1.5 eV too narrow. We have tested no fluoride, whose gap may be several eV too narrow.", "r²SCAN+U can choose the wrong magnetic order, or give one to a crystal that really has none."], "caution": "Some of these results are doubtful; see the notes after them.", "values": {"surface_energy_J_per_m2": null, "ionisation_energy_eV": null, "electron_affinity_eV": null}, "structure": {"cell": {"a": 4.781, "c": 12.999}, "sites": [["Ni", "3a", 0, 0, 0], ["Ni", "3b", 0, 0, 0.5], ["F", "18f", 0.0211, 0.3692, 0.2462]], "relaxed_in": "r²SCAN+U (U = 2.4 eV on Ni)", "starting_structure": "a calculated one from the Materials Project", "slab": {"atoms": 80, "thickness_A": 21.7, "surface_cell": {"a": 4.78, "b": 8.28, "gamma": 90.0}}}, "ground_state": {"method": "r²SCAN+U", "program": "dft", "energy_above_hull_meV_per_atom": 0, "magnetic_order": "ferromagnetic"}, "notes_on_the_results": {"notes": ["The slab, or the cell that it's set against, may not have kept the crystal's state of spins and orbitals, since the slab has under a quarter of that cell's gap. So its figures are unreliable, and none is given as a value."], "on_the_method": {"known_error": "None applies, since it gives no value."}}, "run_times": {"this_property": ["The learned potential PET-OMat, first guess at the structure, which DFT may not use (8 atoms): 10 s on 4 vCPUs (AMD EPYC).", "The learned potential PET-OMat, screening and relaxations of candidate slabs, 3 runs (at most 96 atoms): from 87 s (1 face) to 6.8 min (14 faces) on 16 vCPUs (AMD EPYC), summing to 10 min.", "r²SCAN+U relaxation in a fixed cell, 11 runs (spin-polarised, cell with vacuum): from 22 s (24 atoms, 16 k-points, 7 steps) to 6.3 min (80 atoms, 40 k-points, 6 steps) on 16 vCPUs, summing to 28 min.", "r²SCAN+U single point, 24 runs (spin-polarised): from 15 s (24 atoms, 20 k-points, cell with vacuum) to 19 min (40 atoms, 132 k-points, cell with vacuum) on 16 vCPUs (AMD EPYC), summing to 52 min.", "r²SCAN+U single point, 5 runs (spin-polarised): from 17 s (8 atoms, 140 k-points) to 36 s (8 atoms, 324 k-points) on 4 vCPUs (AMD EPYC), summing to 2.1 min.", "r²SCAN+U single point with band energies, 4 runs (spin-polarised, cell with vacuum): from 71 s (40 atoms, 20 k-points, bands at 38 k-points) to 4.2 min (80 atoms, 24 k-points, bands at 29 k-points) on 16 vCPUs (AMD EPYC), summing to 12 min.", "r²SCAN+U single point with band energies (8 atoms, 98 k-points, bands at 1 k-point, spin-polarised): 9 s on 4 vCPUs (AMD EPYC).", "HSE06 single point with band energies (8 atoms, 98 k-points, bands at 4 k-points, spin-polarised): 23 s on 16 vCPUs (AMD EPYC).", "HSE06 single point, 5 runs (spin-polarised, cell with vacuum): from 9.1 min (24 atoms, 9 k-points) to 4.2 h (48 atoms, 15 k-points) on 16 vCPUs (AMD EPYC), summing to 6.9 h.", "Together these used 138 vCPU-hours.", "These runs were for 7 cuts of its faces together."]}}